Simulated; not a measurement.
{"formula": "Pd13Ga2", "space_group": "P-1", "property": "Bader charges", "method": {"name": "r²SCAN, with Bader's analysis of the density", "program": "our DFT code", "known_error": "In our tests on over 100 crystals, our DFT code's and VASP's mean charges of an element differed by 0.01 e in the median, and by about 0.3 e at most, in perchlorates, where our DFT code's match a calculation with all the electrons."}, "notes": ["Sites are numbered by element in the order of the structure's list, and are given only where an element's atoms differ by 0.05 e or more.", "A Bader charge is not an oxidation state: in a salt it's usually smaller, and in an alloy it also counts how the atoms share the space.", "Our own script averages the atoms' charges, and gives any maximum of the density on a bond between two like atoms of a non-metal or metalloid to those atoms.", "Electrons between the atoms, as in an electride, count as an atom's unless the density has a maximum there."], "structure": {"cell": {"a": 4.838, "b": 6.309, "c": 7.948, "alpha": 71.45, "beta": 75.17, "gamma": 81.97}, "sites": [["Pd", "1a", 0, 0, 0], ["Pd", "2i", 0.0558, 0.4064, 0.7215], ["Pd", "2i", 0.2099, 0.1881, 0.2158], ["Pd", "2i", 0.2589, 0.6001, 0.9372], ["Pd", "2i", 0.2976, 0.0013, 0.6549], ["Pd", "2i", 0.4223, 0.3954, 0.3975], ["Pd", "2i", 0.4746, 0.801, 0.1386], ["Ga", "2i", 0.1501, 0.7853, 0.46]], "relaxed_in": "r²SCAN", "starting_structure": "a calculated one from the Alexandria database"}, "values": {"mean_charges_e": {"Pd": -0.11, "Ga": 0.74}, "charges_of_unlike_sites_e": {"Pd1": -0.04, "Pd2": -0.15, "Pd3": -0.13, "Pd4": -0.03, "Pd5": -0.17, "Pd6": -0.15, "Pd7": -0.09}, "mean_basin_volumes_Å3": {"Pd": 15.3, "Ga": 11.3}}, "ground_state": {"method": "r²SCAN", "program": "our DFT code", "energy_above_hull_meV_per_atom": 24, "magnetic_order": "none"}, "run_times": {"this_property": ["Our DFT code, r²SCAN single point with Bader charges (15 atoms, 420 k-points): 54 s on 16 vCPUs (AMD EPYC)."]}}